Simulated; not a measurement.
{"formula": "NbOF3", "space_group": "Aem2", "property": "electric field gradients and quadrupole couplings", "method": {"name": "r²SCAN+rVV10", "program": "dft", "known_error": "In our tests on 74 crystals, 83 quadrupole couplings of various elements lay typically 10% from the measured ones, and within 25% four times in five, though small ones can be far off."}, "notes": ["The gradients are for atoms at rest. Vzz is the tensor's principal value of largest size. A coupling is the size of eQVzz/h, for the isotope's tabulated quadrupole moment Q (Stone, IAEA, INDC(NDS)-0833, 2021). A site's number counts its element's sites in the structure's order.", "The remaining notes are on the crystal's structure and ground state.", "In a wide-gap oxide of Ti, V, Nb, Ta, Mo or W, the gap in r²SCAN+rVV10 is typically 0 to 15% below the measured edge of absorption, by our tests."], "structure": {"cell": {"a": 5.626, "b": 8.094, "c": 5.595}, "sites": [["Nb", "4c", 0.224, 0.25, 0], ["O", "4c", 0.001, 0.25, 0.2351], ["F", "4c", 0.497, 0.25, 0.7219], ["F", "8d", 0.264, 0.0215, 0.965]], "relaxed_in": "r²SCAN+rVV10", "starting_structure": "a calculated one from the Alexandria database"}, "values": {"sites": {"Nb": {"Vzz_1e21_V_per_m2": -11.7, "asymmetry": 0.13, "Vzz_axis": "along b (towards a neighbouring F)", "isotope": "93Nb", "quadrupole_coupling_size_MHz": 90.6, "highest_NQR_line_MHz": 15.1}, "O": {"Vzz_1e21_V_per_m2": -2.37, "asymmetry": 0.77, "isotope": "17O", "quadrupole_coupling_size_MHz": 1.47, "highest_NQR_line_MHz": 0.403}, "F1": {"Vzz_1e21_V_per_m2": 9.87, "asymmetry": 0.24}, "F2": {"Vzz_1e21_V_per_m2": 4.2, "asymmetry": 0.45}}}, "ground_state": {"method": "r²SCAN+rVV10", "program": "dft", "energy_above_hull_meV_per_atom": 9, "magnetic_order": "none"}, "notes_on_the_results": {"notes": ["By Löwdin's projections, Nb's d orbitals hold 2.77 electrons, and dxy + dx²−y² − (dxz + dyz)/2 − dz² is +0.01, with z along the axis of Vzz. These counts move charge from anions to cations, so they compare only between sites with like neighbours, and to about 0.03 electron. A positive imbalance makes Vzz more positive, but uneven p orbitals, which aren't counted, often outweigh it.", "The remaining notes are on the crystal's structure and ground state.", "The crystal lies 9 meV per atom above another structure of this formula, one from our own calculations in space group Cmcm."]}, "run_times": {"this_property": ["r²SCAN+rVV10 single point with electric field gradients (10 atoms, 300 k-points): 23 s on 4 vCPUs (AMD EPYC).", "r²SCAN+rVV10 single point (10 atoms, 300 k-points): 28 s on 4 vCPUs (AMD EPYC).", "Together these used 3.4 vCPU-minutes."]}}